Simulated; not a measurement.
{"formula": "Sr5Zn4Al", "space_group": "P4/mmm", "property": "plasma frequency and Fermi velocity", "method": {"name": "r²SCAN", "program": "The DFT code and BoltzTraP2 26.3.1", "known_error": "In our tests on 28 metals, its plasma frequencies missed the measured ones by 13% in the median and were mostly too high, most of all in the magnets Fe and FeSn, at 1.7 and 2.6 times the measured."}, "notes": ["BoltzTraP2 interpolated the bands from 200 irreducible k-points. The sums over the Fermi surface are at 300 K, without spin–orbit coupling. The plasma frequency is Drude's, unscreened. All electrons are taken to have one mean free path λ, which isn't calculated. Correlations that make electrons heavier are left out."], "values": {"plasma_frequency_eV": 4.49, "rms_fermi_velocity_1e5_m_per_s": 5.87, "resistivity_times_mean_free_path_1e-16_ohm_m2": 16.2, "lowest_plasma_frequency_eV": 4.23, "highest_plasma_frequency_eV": 4.61, "resistivity_times_mean_free_path_along_best_axis_1e-16_ohm_m2": 14.5, "resistivity_times_mean_free_path_along_worst_axis_1e-16_ohm_m2": 21.0}, "structure": {"cell": {"a": 3.889, "c": 19.6}, "sites": [["Sr", "1a", 0, 0, 0], ["Sr", "2g", 0, 0, 0.1988], ["Sr", "2g", 0, 0, 0.3966], ["Zn", "2h", 0.5, 0.5, 0.0982], ["Zn", "2h", 0.5, 0.5, 0.2987], ["Al", "1d", 0.5, 0.5, 0.5]], "relaxed_in": "r²SCAN", "starting_structure": "a calculated one from the Alexandria database"}, "ground_state": {"method": "r²SCAN", "program": "dft", "energy_above_hull_meV_per_atom": 61, "magnetic_order": "none"}, "notes_on_the_results": {"notes": ["The plasma frequency is 4.61 eV in the ab plane and 4.23 along c, with a root mean square of 4.49. On their own k-mesh, these sums have 0.66 states per eV and atom at the Fermi level.", "The resistivity times λ is 14.5 × 10⁻¹⁶ Ω m² in the ab plane and 21.0 along c, with a harmonic mean of 16.2."]}, "run_times": {"this_property": ["r²SCAN single point with band energies (10 atoms, 144 k-points, bands at 44 k-points): 20 s on 4 vCPUs (AMD EPYC).", "r²SCAN single point with band energies, 4 runs (10 atoms, 144 k-points): from 11 s (bands at 98 k-points) to 19 s (bands at 320 k-points) on 16 vCPUs (AMD EPYC), summing to 58 s.", "BoltzTraP2, band interpolation and Boltzmann transport, 3 runs (10 atoms, 11 bands): from 9 s (44 irreducible k-points) to 12 s (98 irreducible k-points) on 4 vCPUs, summing to 32 s.", "Together these used 19 vCPU-minutes."]}}